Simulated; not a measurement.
{"title": "NH₂(g) + H* → NH₃(g), at a surface Ga atom on H-covered GaN(0001)", "sort": "abstraction by a radical", "process": "epitaxy on GaN from the vapour, or its doping, pretreatment or contamination", "equation": "NH₂(g) + H* → NH₃(g)", "surface": "H-covered GaN(0001): the face that ends in Ga. Three top atoms in four bear H. The site is a surface Ga atom. In the equation, * marks a group on the surface.", "molecules": ["the amino radical"], "series": [{"series": "abstraction by a radical, as the reaction changes (crystal: GaN; face: (0001); cover of the other sites: H; at a surface Ga atom, with one top atom in four uncovered)", "what_changes": "the reaction", "here": "NH₂(g) + H* → NH₃(g)"}, {"series": "abstraction by a radical, as the crystal changes (reaction: NH₂(g) + H* → NH₃(g); face: (0001); cover of the other sites: H)", "what_changes": "the crystal", "here": "GaN, at a surface Ga atom, with one top atom in four uncovered"}, {"series": "abstraction by a radical, as the face changes (reaction: NH₂(g) + H* → NH₃(g); crystal: GaN; cover of the other sites: H)", "what_changes": "the face", "here": "(0001), at a surface Ga atom, with one top atom in four uncovered"}], "method": {"slab": "The slab has 8 atomic layers, and was built at the bulk's r²SCAN+rVV10 lattice constants. Its lowest two layers are held, as is the underside's ending of H on three dangling bonds in four and BF₃ on the fourth. The top's reconstruction and cover were chosen, and weren't tested against others. For this record DFT relaxed all but the 45 held atoms of the slab's 126 (Ga₄₈B₃N₄₈H₁₈F₉), in a periodic cell of 11.01 by 11.01 Å at 120° (1.05 nm²) that is 27.5 Å high.", "dft": "Plane-wave PAW DFT in our DFT code, with a cutoff of 570 eV (around which the plane waves fade out), a 2×2 mesh of k-points shifted from Γ by 0.5 and 0.5 of a step, Gaussian smearing of 0.02 eV and a dipole correction. Each gas is one molecule in a box, at the same cutoff. Structures were converged on r²SCAN+rVV10's own forces, to 0.03 eV/Å unless a doubt says otherwise, by our optimiser, in which a learned potential only chooses the next point. Each energy is then a single point with a search for lower electronic states, magnetic ones included. The values in HSE06-D3(BJ), rev-vdW-DF2 and RPBE are such single points on r²SCAN+rVV10's structures, and not those methods' own minima or saddles. RPBE has no dispersion term, so can put a state that dispersion binds, as it does a large adsorbed molecule, far too high.", "search": "Paths were searched with the potential PET-MAD (PET-MAD-S 1.6, learned from r²SCAN without spin), with D3(BJ) added. From 1 choice of reacting atoms it relaxed 80 poses with the bonds half made, tried to climb from 16 of them to saddles, and drove the bonds from 10 other starts, and found 10 paths, repeats included. One of the lowest paths was then tried in DFT. Each saddle has a negative curvature in DFT, and was followed down on both sides. A lower path, or another reaction altogether, may exist. Any barrier between the gas and the path's start wasn't searched for in DFT.", "zero_point_terms": "They are harmonic, from the vibrations of 8 atoms at and around the reacting bonds, with all the others held. Each is for r²SCAN+rVV10's own states, and needn't suit a method whose value is between others.", "warnings": "The optimiser's points go through the program's interface for dynamics, which can warn of a trajectory's energy whenever the search jumps to an unrelated structure. A real change of electronic state at a given structure shows against its single point, and is then listed as a doubt."}, "known_errors": ["This sort of step missed our check against measurements. Against 3 measured activation energies for an H atom to take hydrogen from silicon or diamond, with zero-point terms added and the lowest of our mechanisms for each, r²SCAN+rVV10 was off by 0.15 eV on average (131% of their mean size), and too low in each. Most of that error is diamond's, as silicon has almost no barrier.", "In 94 random steps of this kind, a second search with two to four times the tries found a path more than 0.1 eV lower, or one with no barrier, in 6, where barriers averaged 1.0 eV. Six slower ones hadn't ended, and neither search can find a mechanism that wasn't among its routes.", "On our structures, mostly of non-metals, VASP's single points repeated 133 of r²SCAN+rVV10's barriers to 0.008 eV on average (1% of their mean size), and 159 reaction energies to 0.012 eV (1%). A finer k-mesh moved such values by under 0.01 eV on average (under 1%), and by 0.17 eV at most.", "Energies are electronic ones, extrapolated to no smearing, with no zero-point, thermal or entropy terms and no spin–orbit coupling. They hold for this slab and coverage, and the slab's size wasn't varied for this case."], "reacting_bonds": {"site_and_mechanism": "the radical bonds to the H atom", "bonds_to_form": ["N127–H125"], "bonds_to_break": ["Ga6–H125"]}, "outcome": "One saddle was found on the path. The path's largest rise is from the path's end to the products apart.", "values": [{"quantity": "barrier", "definition": "The energy of the saddle less that of the path's start.", "eV": {"r²SCAN+rVV10": 0.03, "HSE06-D3(BJ)": 0.02, "rev-vdW-DF2": -0.01, "RPBE": 0.01}, "agreement": "The slab's 3 methods with dispersion lie on both sides of zero, and span 0.04 eV.", "zero_point_term_to_add_eV": {"r²SCAN+rVV10": -0.01}}, {"quantity": "saddle's energy from the gas", "definition": "The energy of the saddle less that of the reactants apart. It's negative where the saddle lies below the gas's level.", "eV": {"r²SCAN+rVV10": -1.75, "HSE06-D3(BJ)": -1.65, "rev-vdW-DF2": -1.75, "RPBE": -1.16}, "agreement": "The slab's 3 methods with dispersion agree on the sign, and span 0.10 eV, or 6% of r²SCAN+rVV10's value. RPBE, without dispersion, has the same sign as r²SCAN+rVV10.", "zero_point_term_to_add_eV": {"r²SCAN+rVV10": 0.11}}, {"quantity": "reverse barrier", "definition": "The energy of the saddle less that of the path's end.", "eV": {"r²SCAN+rVV10": 1.46, "HSE06-D3(BJ)": 1.6, "rev-vdW-DF2": 1.42, "RPBE": 1.47}, "agreement": "The slab's 3 methods with dispersion span 0.18 eV, or 12% of r²SCAN+rVV10's value.", "zero_point_term_to_add_eV": {"r²SCAN+rVV10": -0.23}}, {"quantity": "largest rise", "definition": "Each method's own largest rise from one state to a later one, between the reactants and the products, among the states that it calculated. In r²SCAN+rVV10 it's from the path's end to the products apart.", "eV": {"r²SCAN+rVV10": 1.97, "HSE06-D3(BJ)": 1.97, "rev-vdW-DF2": 1.73, "RPBE": 1.19}, "agreement": "The slab's 3 methods with dispersion span 0.24 eV, or 12% of r²SCAN+rVV10's value.", "zero_point_term_to_add_eV": {"r²SCAN+rVV10": -0.14}}, {"quantity": "adsorption energy", "definition": "The energy of the path's start less that of the reactants apart. It's negative where the gas binds, before it reacts. Only places near the reacting sites were searched.", "eV": {"r²SCAN+rVV10": -1.78, "HSE06-D3(BJ)": -1.67, "rev-vdW-DF2": -1.74, "RPBE": -1.17}, "agreement": "The slab's 3 methods with dispersion agree on the sign, and span 0.11 eV, or 6% of r²SCAN+rVV10's value. RPBE, without dispersion, has the same sign as r²SCAN+rVV10.", "zero_point_term_to_add_eV": {"r²SCAN+rVV10": 0.12}}, {"quantity": "reaction energy", "definition": "The energy of the products apart less that of the reactants apart. It's negative where the step releases energy. The surface after was relaxed from this path's end, and may not be in its lowest form.", "eV": {"r²SCAN+rVV10": -1.24, "HSE06-D3(BJ)": -1.28, "rev-vdW-DF2": -1.44, "RPBE": -1.44}, "agreement": "The slab's 3 methods with dispersion agree on the sign, and span 0.20 eV, or 16% of r²SCAN+rVV10's value. RPBE, without dispersion, has the same sign as r²SCAN+rVV10.", "zero_point_term_to_add_eV": {"r²SCAN+rVV10": 0.21}}, {"quantity": "reaction energy before anything leaves", "definition": "The energy of the path's end less that of the reactants apart.", "eV": {"r²SCAN+rVV10": -3.21, "HSE06-D3(BJ)": -3.25, "rev-vdW-DF2": -3.17, "RPBE": -2.63}, "agreement": "The slab's 3 methods with dispersion agree on the sign, and span 0.08 eV, or 2% of r²SCAN+rVV10's value. RPBE, without dispersion, has the same sign as r²SCAN+rVV10.", "zero_point_term_to_add_eV": {"r²SCAN+rVV10": 0.34}}, {"quantity": "desorption energy of what leaves", "definition": "The energy of the products apart less that of the path's end. It includes the surface's relaxation afterwards, and no barrier to it was searched for.", "eV": {"r²SCAN+rVV10": 1.97, "HSE06-D3(BJ)": 1.97, "rev-vdW-DF2": 1.73, "RPBE": 1.19}, "agreement": "The slab's 3 methods with dispersion agree on the sign, and span 0.24 eV, or 12% of r²SCAN+rVV10's value. RPBE, without dispersion, has the same sign as r²SCAN+rVV10.", "zero_point_term_to_add_eV": {"r²SCAN+rVV10": -0.14}}], "rate_constants": {"about": "log₁₀ of rates in s⁻¹ over one saddle at one site, by harmonic transition-state theory. Each takes its method's energies, and r²SCAN+rVV10's quantum vibrations of the atoms that the zero-point terms cover, with those under 50 cm⁻¹ raised to that. The spread is that of the methods with dispersion. It isn't the whole error, since tunnelling, other paths, anharmonic motion and the other atoms' entropy are left out. None is given where a barrier is too low for the theory, or from a molecule that the method binds by under 3kT. They haven't been checked against measurements, and aren't rates of growth or etching.", "tables": [{"of": "Backwards from the path's end over the saddle. The molecule can desorb instead, so this doesn't rank gases by how readily they react.", "rates": [{"celsius": 700, "log10_per_second": {"r²SCAN+rVV10": 6.4, "HSE06-D3(BJ)": 5.7, "rev-vdW-DF2": 6.6, "RPBE": 6.4}, "spread_in_decades": 0.9}, {"celsius": 900, "log10_per_second": {"r²SCAN+rVV10": 7.6, "HSE06-D3(BJ)": 7.0, "rev-vdW-DF2": 7.8, "RPBE": 7.6}, "spread_in_decades": 0.8}, {"celsius": 1100, "log10_per_second": {"r²SCAN+rVV10": 8.4, "HSE06-D3(BJ)": 7.9, "rev-vdW-DF2": 8.6, "RPBE": 8.4}, "spread_in_decades": 0.7}]}]}, "notes": ["In the potential, 10 of the 10 paths that were found reached the product with no saddle."], "states": {"about": "All of these are r²SCAN+rVV10's, unless a key names another method. An atom's number is its place in the cell, and a bonded neighbour is any atom within about 1.3 times the sum of the covalent radii, which at a saddle can be a mere contact. Energies count from the surface before the step, with any arriving gas far away. An imaginary wavenumber is from DFT's curvature along a direction that the optimiser's model gave, so its size is a lower limit. Stiff vibrations are the harmonic ones above 1300 cm⁻¹, of the atoms around the reacting bonds alone. Atoms' moments are Hirshfeld's. A slab's gap and edges are those of the whole thin slab at its k-points, surface states and underside included, so they aren't the material's own. Those points omit Γ, so they can overstate even the slab's gap, and serve only to compare states. Where a molecule has no bound empty level, its LUMO is a state of its box. The dipole is the whole cell's, and is positive where its positive end is on top.", "in_order": [{"state": "the surface before the step", "is": "a minimum", "lengths_Å": {"Ga6–H125": 1.55}, "stiff_vibrations_per_cm": [1991], "bonded_neighbours_Å": {"Ga6": "H125 1.55, N17 1.96, N16 1.98, N20 1.99", "H125": "Ga6 1.55"}, "bader_charges_e": {"Ga6": 1.49, "H125": -0.37}, "gap_eV": {"r²SCAN+rVV10": 3.24, "HSE06-D3(BJ)": 4.14}, "band_edges_from_the_vacuum_eV": {"r²SCAN+rVV10": {"highest_filled": -7.14, "lowest_empty": -3.9}, "HSE06-D3(BJ)": {"highest_filled": -7.67, "lowest_empty": -3.53}}, "dipole_e_Å": 0.63}, {"state": "the arriving gas", "is": "a molecule of NH₂", "stiff_vibrations_per_cm": [1535, 3362, 3455], "bonded_neighbours_Å": {"N127": "H128 1.03, H129 1.03"}, "bader_charges_e": {"N127": -0.67}, "moments_muB": {"molecule": 1.0, "N127": 0.9}, "homo_lumo_gap_eV": {"r²SCAN+rVV10": 3.94, "HSE06-D3(BJ)": 5.17}}, {"state": "the path's start", "is": "a minimum", "energy_eV": -1.78, "lengths_Å": {"N127–H125": 2.91, "Ga6–H125": 1.57}, "stiff_vibrations_per_cm": [1505, 1877, 3435, 3554], "bonded_neighbours_Å": {"Ga6": "H125 1.57, N17 1.96, N16 1.97, N20 1.98", "H125": "Ga6 1.57", "N127": "H129 1.02, H128 1.02, Ga1 1.98"}, "bader_charges_e": {"Ga6": 1.5, "H125": -0.38, "N127": -0.9, "sum over the atoms from the gas": -0.01}, "moments_muB": {"cell": 1.0, "N127": 0.73}, "gap_eV": {"r²SCAN+rVV10": 0.44, "HSE06-D3(BJ)": 1.25}, "dipole_e_Å": 1.06, "other_bonds_since_the_reactants": "Ga1–N127 formed"}, {"state": "the saddle", "is": "a saddle", "energy_eV": -1.75, "lengths_Å": {"N127–H125": 2.17, "Ga6–H125": 1.63}, "angles_deg": {"Ga6–H125–N127": 113}, "imaginary_wavenumber_per_cm": 170, "stiff_vibrations_per_cm": [1512, 1593, 3462, 3579], "bonded_neighbours_Å": {"Ga6": "H125 1.63, N17 1.94, N16 1.94, N20 1.96", "H125": "Ga6 1.63", "N127": "H129 1.02, H128 1.02, Ga1 1.97"}, "bader_charges_e": {"Ga6": 1.52, "H125": -0.29, "N127": -0.98}, "moments_muB": {"cell": 1.0, "N127": 0.61, "H125": 0.11}, "gap_eV": {"r²SCAN+rVV10": 0.97, "HSE06-D3(BJ)": 1.79}, "dipole_e_Å": 1.02, "other_bonds_since_the_reactants": "Ga1–N127 formed"}, {"state": "the path's end", "is": "a minimum", "energy_eV": -3.21, "lengths_Å": {"N127–H125": 1.02, "Ga6–H125": 3.17}, "stiff_vibrations_per_cm": [1625, 1627, 3386, 3491, 3499], "bonded_neighbours_Å": {"Ga6": "N17 1.97, N16 1.98, N20 1.99", "H125": "N127 1.02", "N127": "H125 1.02, H128 1.02, H129 1.02, Ga1 2.04"}, "bader_charges_e": {"Ga6": 1.1, "H125": 0.42, "N127": -1.17}, "moments_muB": {"cell": 1.0, "Ga6": 0.55}, "gap_eV": {"r²SCAN+rVV10": 1.39, "HSE06-D3(BJ)": 1.91}, "dipole_e_Å": 1.13, "other_bonds_since_the_reactants": "Ga1–N127 formed"}, {"state": "the surface after the step", "is": "a minimum", "bonded_neighbours_Å": {"Ga6": "N17 1.98, N16 2.00, N20 2.00"}, "bader_charges_e": {"Ga6": 1.12}, "moments_muB": {"cell": 1.0, "Ga6": 0.57}, "gap_eV": {"r²SCAN+rVV10": 1.26, "HSE06-D3(BJ)": 1.78}, "band_edges_from_the_vacuum_eV": {"r²SCAN+rVV10": {"highest_filled": -5.27, "lowest_empty": -4.02}, "HSE06-D3(BJ)": {"highest_filled": -5.47, "lowest_empty": -3.68}}, "dipole_e_Å": 0.66}, {"state": "the leaving gas", "is": "a molecule of NH₃", "lengths_Å": {"N127–H125": 1.01}, "stiff_vibrations_per_cm": [1668, 1669, 3475, 3593, 3593], "bonded_neighbours_Å": {"H125": "N127 1.01", "N127": "H128 1.01, H125 1.01, H129 1.01"}, "bader_charges_e": {"H125": 0.35, "N127": -1.05}, "homo_lumo_gap_eV": {"r²SCAN+rVV10": 6.23, "HSE06-D3(BJ)": 6.76}}]}, "structures": {"about": "Positions in Å of the reacting groups and the atoms that hold them, with the vacuum along +z. The slab is periodic in its plane, so two bonded atoms may be printed a cell apart. The minima and saddles are r²SCAN+rVV10's.", "the path's start": "Ga1 3.66 0.01 16.28; Ga6 3.65 3.15 16.48; N16 4.60 1.60 15.74; N17 1.83 3.18 15.76; N20 4.59 4.74 15.77; H125 3.68 3.07 18.04; N127 3.59 0.17 18.26; H128 4.34 0.58 18.82; H129 2.78 -0.09 18.82", "the saddle": "Ga1 3.66 0.04 16.32; Ga6 3.65 3.11 16.41; N16 4.62 1.59 15.69; N17 1.82 3.17 15.76; N20 4.58 4.73 15.80; H125 3.61 2.66 17.97; N127 3.62 0.50 18.24; H128 4.45 0.66 18.79; H129 2.78 0.48 18.81", "the path's end": "Ga1 3.67 0.00 16.29; Ga6 3.65 3.17 16.49; N16 4.60 1.59 15.76; N17 1.82 3.18 15.76; N20 4.61 4.75 15.76; H125 3.67 0.90 18.71; N127 3.67 -0.04 18.33; H128 4.49 -0.54 18.67; H129 2.83 -0.52 18.67"}, "run_times": ["relaxations with the learned potential PET-MAD and D3(BJ) (126 atoms): 36 s on 8 vCPUs (AMD EPYC).", "search for the step's paths with the learned potential PET-MAD and D3(BJ) (129 atoms): 822 s on 16 vCPUs (AMD EPYC).", "r²SCAN+rVV10 relaxation in our DFT code, with the learned potential PET-MAD choosing the steps, 2 runs (125 to 126 atoms): 61 to 479 s each on 16 vCPUs (AMD EPYC).", "r²SCAN+rVV10 single point in our DFT code, with a search for lower electronic states, 5 runs (125 to 129 atoms): 111 to 821 s each on 16 vCPUs (AMD EPYC, AMD EPYC 9755, Intel Xeon).", "r²SCAN+rVV10 relaxation of a molecule in our DFT code, with the learned potential PET-MAD choosing the steps, 2 runs (3 to 4 atoms): 22 to 26 s each on 8 vCPUs (AMD EPYC, AMD EPYC 9755).", "r²SCAN+rVV10 single point of a molecule in our DFT code, with a search for lower electronic states, 2 runs (3 to 4 atoms): 17 to 32 s each on 8 vCPUs (AMD EPYC, AMD EPYC 9755).", "r²SCAN+rVV10 search for saddles and their ends in our DFT code, with the learned potential PET-MAD choosing the steps (129 atoms): 9,451 s on 16 vCPUs (Intel Xeon).", "rev-vdW-DF2 single point of a molecule in our DFT code, with a search for lower electronic states, 2 runs (3 to 4 atoms): 22 to 33 s each on 8 vCPUs (AMD EPYC, AMD EPYC 9755).", "RPBE single point of a molecule in our DFT code, with a search for lower electronic states, 2 runs (3 to 4 atoms): 12 to 20 s each on 8 vCPUs (AMD EPYC, AMD EPYC 9755).", "HSE06-D3(BJ) single point of a molecule in our DFT code, with a search for lower electronic states, 2 runs (3 to 4 atoms): 21 to 22 s each on 8 vCPUs (AMD EPYC, AMD EPYC 9755).", "rev-vdW-DF2 single point in our DFT code, with a search for lower electronic states (126 atoms): 79 s on 16 vCPUs (AMD EPYC).", "RPBE single point in our DFT code, with a search for lower electronic states (126 atoms): 74 s on 16 vCPUs (AMD EPYC).", "HSE06-D3(BJ) single point in our DFT code, with a search for lower electronic states (126 atoms): 25 s on one H200.", "rev-vdW-DF2 single points on 4 structures in our DFT code, with a search for lower electronic states (129 atoms): 1,856 s on 16 vCPUs (Intel Xeon).", "RPBE single points on 4 structures in our DFT code, with a search for lower electronic states (129 atoms): 594 s on 16 vCPUs (AMD EPYC).", "HSE06-D3(BJ) single points on 4 structures in our DFT code, with a search for lower electronic states (129 atoms): 7,099 s on 32 vCPUs (Intel Xeon).", "r²SCAN+rVV10 force constants by finite differences in our DFT code, 5 runs (125 to 129 atoms): 372 to 3,934 s each on 16 vCPUs (AMD EPYC, AMD EPYC 9755, Intel Xeon, Intel Xeon Platinum 8488C).", "r²SCAN+rVV10 force constants by finite differences in our DFT code, 2 runs (3 to 4 atoms): 82 to 131 s each on 8 vCPUs (AMD EPYC)."]}